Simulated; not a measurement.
{"formula": "YBiO2F2", "space_group": "P-4m2", "property": "orbital make-up of the electronic states", "method": {"name": "r²SCAN, with Löwdin's projections of the states", "program": "our DFT code", "known_error": "In our tests on 61 crystals, our DFT code and VASP agreed within 0.05 eV on a centre and 1 point on a share nine times in ten, but another choice of orbitals often changes a share by 10 to 60% of itself, and typically moves a centre by 0.1 eV, or by 0.3 for an early metal's d and 0.7 for a metal's p."}, "notes": ["Our DFT code projects the states on free atoms' orbitals, made orthogonal by Löwdin's method, and our own script averages over energy, so counts and shares are approximate.", "A shell's centre is the mean energy of the middle 80% of its filled states, over all its element's atoms, and its marks are the means around their 10% and 90% points. Its count includes its share of the bonds, so a formally empty shell has one too.", "What a shell has below the lowest energy that is counted, as in the 2s bands of N, O and F, is left out, so its count can be short.", "Energies are from the valence-band top, and states are counted down to −12 eV, or −17 for Bi 6s. A shell may have gaps between its marks, so its centre is a mean and needn't be a level. Weight in a distant band can pull a mark far out, and the centre too.", "The shares of the highest filled and the lowest empty state are means over any states that are degenerate with them. Those within 0.3 eV can differ, since a flatter band nearby can outweigh that state.", "The rest of the states lies in shells that aren't named, such as most elements' outer s, or in no orbital, as between the atoms. Most metals' empty p shells aren't projected on, so their neighbours' counts and shares take in part of that weight.", "The d shell of Y is wide enough to take in part of the neighbours' states, so its weight in the filled states can be too high.", "These states are calculated without spin–orbit coupling, which would split Bi 6p.", "The remaining notes are on the crystal's structure and ground state.", "With spin–orbit coupling a gap in r²SCAN is usually too narrow, so it needn't be nearer the real one than the gap without."], "structure": {"cell": {"a": 3.885, "c": 5.583}, "sites": [["Y", "1a", 0, 0, 0], ["Bi", "1c", 0.5, 0.5, 0.5], ["O", "2g", 0, 0.5, 0.2565], ["F", "2g", 0, 0.5, 0.7847]], "relaxed_in": "r²SCAN", "starting_structure": "a calculated one from the Materials Project"}, "values": {"filled_shells": {"Y 4d": {"electrons_per_atom": 1.0, "centre_eV": -4.31, "lower_mark_eV": -6.6, "upper_mark_eV": -1.5}, "Bi 6s": {"electrons_per_atom": 1.8, "centre_eV": -8.46, "lower_mark_eV": -10.4, "upper_mark_eV": -0.8}, "Bi 6p": {"electrons_per_atom": 1.2, "centre_eV": -4.24, "lower_mark_eV": -6.4, "upper_mark_eV": -2.4}, "O 2p": {"electrons_per_atom": 5.0, "centre_eV": -2.33, "lower_mark_eV": -4.2, "upper_mark_eV": -0.9}, "F 2p": {"electrons_per_atom": 5.6, "centre_eV": -5.75, "lower_mark_eV": -6.4, "upper_mark_eV": -3.7}}, "shares_within_0.3_eV_of_the_valence_band_top_percent": {"O 2p": 77, "Bi 6s": 17, "Y 4d": 2, "F 2p": 2, "Bi 6p": 1, "the rest": 2}, "shares_within_0.3_eV_of_the_conduction_band_bottom_percent": {"Bi 6p": 68, "Y 4d": 7, "O 2p": 2, "F 2p": 1, "the rest": 22}, "shares_of_the_highest_filled_state_percent": {"O 2p": 81, "Bi 6s": 17, "the rest": 2}, "shares_of_the_lowest_empty_state_percent": {"Bi 6p": 69, "Y 4d": 8, "O 2p": 1, "the rest": 23}}, "ground_state": {"method": "r²SCAN", "program": "our DFT code", "energy_above_hull_meV_per_atom": 100, "magnetic_order": "none"}, "notes_on_the_results": {"notes": ["The remaining notes are on the crystal's structure and ground state.", "Without spin–orbit coupling, a wide gap in r²SCAN of an oxide of Bi is typically within about 10% of the measured edge of absorption."]}, "run_times": {"this_property": ["Our DFT code, r²SCAN single point with density of states (6 atoms, 245 k-points, 1,960-point k-mesh for the density of states): 23 s on 4 vCPUs (AMD EPYC)."]}}